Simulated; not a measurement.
{"formula": "ErFe6Ge6", "space_group": "P6/mmm", "property": "magnetic ground state among collinear orders", "method": {"name": "r²SCAN", "program": "our DFT code", "known_error": "On metals of V to Ni other than oxides and halides in our tests, it told rightly whether a magnet has a net moment or is an antiferromagnet in 82 of 96, made strong magnets' net moments 14% too large on average, and gave moments to 13 of 22 that have no magnetic order. Its competing phases and elements may have used one too. Put on one zero, their energies agreed within 0.13 meV per atom in nine of ten, but about one magnetic run in fifty ended in another state."}, "notes": ["The moments are spins alone, and a site's is that within a sphere whose radius is about 0.4 of its atom's shortest bond.", "A label such as Ge3 counts that element's sites, in the structure's order.", "Er is calculated as trivalent, with its 4f electrons held in the core, so their moment and levels are left out. Its PAW file is pslibrary's, regenerated with an added f projector that was set by agreement with VASP.", "r²SCAN can give a metal moments that are too large, or that the real one lacks, and can choose the wrong order."], "caution": "Some of these results are doubtful; see the notes after them.", "structure": {"cell": {"a": 5.111, "c": 8.145}, "sites": [["Er", "1a", 0, 0, 0], ["Fe", "6i", 0.5, 0, 0.25], ["Ge", "2c", "1/3", "2/3", 0], ["Ge", "2d", "1/3", "2/3", 0.5], ["Ge", "2e", 0, 0, 0.3454]], "relaxed_in": "r²SCAN", "starting_structure": "a calculated one from the Materials Project"}, "values": {"magnetic_order_without_4f_moments": "antiferromagnetic", "kind_of_order_is_decided_in_this_method": true, "net_moment_without_4f_moments_μB_per_formula_unit": 0.0, "site_moments_without_4f_moments_μB": {"Fe": [2.55, -2.55], "Ge3": [0.04, -0.04]}, "list_of_orders": [{"order": "the ground state's order (spins opposed in none of the Fe–Fe pairs at 2.55 Å and all at 4.10 Å)", "energy_meV_per_magnetic_atom": -18.9}, {"order": "spins opposed in none of the Fe–Fe pairs at 2.55 Å and half at 4.10 Å", "energy_meV_per_magnetic_atom": -8.1}, {"order": "parallel spins", "energy_meV_per_magnetic_atom": 0}, {"order": "spins opposed in 1/3 of the Fe–Fe pairs at 2.55 Å and 2/3 at 4.10 Å", "energy_meV_per_magnetic_atom": 109}]}, "ground_state": {"method": "r²SCAN", "program": "our DFT code", "energy_above_hull_meV_per_atom": 0}, "notes_on_the_results": {"notes": ["By their coarse meshes of k-points, the list's energies can be several meV off.", "Spins are parallel out to 2.56 Å, and opposed in all of the Fe–Fe pairs at 4.07 Å and in none at 4.43 Å. The spins form alternating (001) layers, 4.1 Å apart.", "This is the lowest state found from 14 collinear starts. The list's distances and energies, per Fe, are from rougher runs with fewer k-points, on the structure relaxed from parallel spins. With the two compared states relaxed and with the full k-points, this state lies 21 meV per Fe below parallel spins. The list leaves out further states, from +2.5 up."]}}